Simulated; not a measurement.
{"formula": "Ba2NpO3N", "space_group": "Immm", "property": "altermagnetism and spin splitting", "method": {"name": "r²SCAN", "program": "dft", "known_error": "Its classing of a given order agreed with a second analysis for all 137 antiferromagnets in our tests, so it is as sure as the calculated order and structure."}, "notes": ["In the calculated order, spins are opposed in all of the Np–Np pairs at 4.23 Å and in none at 4.45 Å. The real crystal's pattern can be another.", "The values leave out spin–orbit coupling.", "The remaining notes are on the crystal's structure and ground state.", "A partly filled 5f shell has several states in r²SCAN, and a calculation can end in one that is up to 0.1 eV per atom above the lowest, with another gap and another ranking of the magnetic orders.", "The moments on neptunium are the spins alone, without the orbital moment, which opposes the spin and is usually as large or larger. The real moments on neptunium, and their order, may be quite different, or they may vanish.", "r²SCAN puts the filled 5f levels of neptunium too high and the empty ones too low, so the real gap may be much wider than r²SCAN's, as it was by 1.5 to 2 eV in our tests of three dioxides.", "With spin–orbit coupling a gap in r²SCAN is usually too narrow, so it needn't be nearer the real one than the gap without.", "r²SCAN can choose the wrong magnetic order, or give one to a crystal that really has none."], "caution": "The crystal's structure or ground state is in some doubt; see the notes after the results.", "structure": {"cell": {"a": 4.234, "b": 4.449, "c": 13.597}, "sites": [["Ba", "4i", 0, 0, 0.3526], ["Np", "2a", 0, 0, 0], ["O", "2d", 0.5, 0, 0.5], ["O", "4i", 0, 0, 0.1616], ["N", "2b", 0, 0.5, 0.5]], "relaxed_in": "r²SCAN", "starting_structure": "a calculated one from the Alexandria database"}, "values": {"is_altermagnet": false, "largest_spin_moment_within_a_sphere_μB": 1.91}, "ground_state": {"method": "r²SCAN", "program": "dft", "energy_above_hull_meV_per_atom": 11, "magnetic_order": "antiferromagnetic"}, "notes_on_the_results": {"notes": ["It isn't an altermagnet, since a translation takes one spin's atoms to the other's, which makes the two spins' bands the same at every k-point. None of the orders that were searched is one.", "The remaining notes are on the crystal's structure and ground state.", "In its magnetic order, a distortion shifts atoms by up to 0.04 Å, which is averaged out in the structure that is given."]}}